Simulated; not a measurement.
{"material": "amorphous Er₂Ti₂O₇ on GaN", "family": "amorphous insulators on GaN and silicon carbide", "design": {"channel": "GaN", "host": "Ti", "guest": "Er", "share": 0.5, "nitrogen": 0}, "what": "one cell of amorphous Er₂Ti₂O₇", "formula": "Er18Ti18O63", "method": "Quenched from the melt with the learned potential PET-MAD, which also gave the vibrations, and relaxed with its cell in r²SCAN (our DFT code). The gap with vibrations is from one snapshot, so its difference from the gap at rest is noisy. A gap is at Γ. It passes over one filled level for every 20 anions, and up to as many empty ones that are spread over fewer than ten atoms. The optical permittivity is from r²SCAN in VASP.", "check_against_measurements": {"summary": "Barriers for holes were compared with 18 photoemission values from three groups, mostly of simple oxides on GaN. A change of insulator within one group's values was 0.63 eV off, against 1.03 eV for predicting no change, but among the metal oxides alone it was hardly better than predicting no change. Barriers for electrons failed the same check (1.6 eV off, no better than no change), and oxynitrides, the interface's own dipole and the other properties are unchecked.", "properties": {"barrier for holes": {"bar": "missed, with an error in a change of 0.63 eV, where 0.5 was allowed and predicting no change gives 1.03", "least_change_taken_as_resolved": "0.65 eV"}}, "failed": {"barrier for electrons": "an error in a change of 1.63 eV, against a bar of 0.50 and 1.60 for predicting no change"}}, "known_limit": "Against 12 measured cases on GaN and SiC, ten of this method's conduction edges were within about 0.8 eV, as often high as low. MgO's was about 3 eV too low, and that of an oxide of Al and Ti 1.5 eV too high. So a change in the barrier for electrons between insulators was no better than predicting none. Where our DFT code holds a lanthanide's 4f shell in the core, it uses pslibrary's PAW files with an added f projector. That projector was set by agreement with VASP, so a repeat in VASP isn't wholly independent.", "caveats": ["The learned potential treated Er as Y. DFT has Er with its 4f shell in the core, so the edges leave out any 4f levels.", "By our own rule, a cell is partly crystallised if its cations' strongest Bragg peak is over half a perfect crystal's. Glassy ones have 0.15 to 0.4 of it, and some lie between.", "The hybrid's gaps of these glasses can miss those of real films by about 2 eV either way. Silica's is 9.9 eV against a measured 8.9 (Afanas'ev and Stesmans, 2000), and MgO's barriers on GaN are 2.3 eV for holes and 0.1 for electrons, against a measured 1.2 and 2.8 (Supardan and colleagues, 2019)."], "quench_ps": 14.1, "partly_crystallised": false, "density_g_cm3": 6.025, "optical_permittivity_zz": 4.013, "gap_ev": {"r2scan": 3.672, "hse06": 4.887, "dielectric_dependent_pbe0": 5.651, "dielectric_dependent_pbe0_with_vibrations": 5.457}, "cations": {"Er": {"anions_around": 6.889, "median_bond_angstrom": 2.286}, "Ti": {"anions_around": 5.278, "median_bond_angstrom": 1.919}}, "largest_force_left_ev_angstrom": 0.03, "structure_from_learned_potential": {"lattice_angstrom": [[11.148, 0.0, 0.0], [0.0, 11.148, 0.0], [0.0, 0.0, 11.148]], "sites_fractional": [["O", 0.8449, 0.1002, 0.1417], ["Er", 0.145, 0.1168, 0.4487], ["Er", 0.6214, 0.1457, 0.5072], ["O", 0.0372, 0.5431, 0.534], ["O", 0.1836, 0.5974, 0.3175], ["O", 0.837, 0.7108, 0.8712], ["O", 0.4877, 0.8912, 0.9474], ["Er", 0.1427, 0.1424, 0.874], ["O", 0.997, 0.5147, 0.9541], ["O", 0.0058, 0.281, 0.2084], ["Ti", 0.1642, 0.276, 0.1994], ["O", 0.6763, 0.2224, 0.3271], ["O", 0.984, 0.2268, 0.4974], ["O", 0.5538, 0.6515, 0.6242], ["O", 0.9975, 0.0202, 0.3151], ["Er", 0.6502, 0.9018, 0.3152], ["O", 0.3771, 0.4732, 0.369], ["O", 0.0589, 0.775, 0.361], ["Ti", 0.0766, 0.8706, 0.9329], ["O", 0.8253, 0.743, 0.6383], ["O", 0.9552, 0.6159, 0.185], ["Er", 0.4885, 0.7531, 0.7828], ["O", 0.9632, 0.1986, 0.7794], ["O", 0.4433, 0.1617, 0.2741], ["Ti", 0.6283, 0.9416, 0.0343], ["O", 0.7701, 0.0188, 0.4336], ["O", 0.4815, 0.1253, 0.6575], ["O", 0.5226, 0.9652, 0.4609], ["Ti", 0.3779, 0.2935, 0.3617], ["Ti", 0.6662, 0.3878, 0.36], ["Er", 0.1614, 0.9113, 0.6719], ["Ti", 0.9735, 0.375, 0.8598], ["O", 0.3452, 0.1661, 0.4897], ["O", 0.5278, 0.3341, 0.4619], ["O", 0.8698, 0.3096, 0.9742], ["O", 0.3821, 0.9074, 0.6956], ["O", 0.6186, 0.7974, 0.1306], ["Er", 0.9811, 0.6502, 0.7418], ["O", 0.2086, 0.3079, 0.3654], ["O", 0.9896, 0.8743, 0.7962], ["O", 0.7176, 0.505, 0.5017], ["Ti", 0.3368, 0.0798, 0.164], ["Er", 0.9118, 0.8709, 0.4549], ["O", 0.2813, 0.6441, 0.5571], ["Ti", 0.9459, 0.975, 0.1664], ["Ti", 0.3938, 0.9948, 0.5503], ["Er", 0.8697, 0.1799, 0.3299], ["O", 0.428, 0.1395, 0.0355], ["Ti", 0.1393, 0.6552, 0.4826], ["Ti", 0.1626, 0.5717, 0.9811], ["O", 0.8374, 0.8654, 0.2294], ["Er", 0.9027, 0.4042, 0.5338], ["O", 0.6412, 0.858, 0.7628], ["O", 0.4403, 0.5816, 0.1622], ["Ti", 0.3025, 0.5131, 0.2261], ["Ti", 0.7967, 0.8516, 0.7924], ["O", 0.3535, 0.9227, 0.1716], ["O", 0.2084, 0.9464, 0.8755], ["O", 0.3339, 0.3787, 0.6466], ["O", 0.5226, 0.6405, 0.9469], ["Ti", 0.0843, 0.703, 0.2188], ["Er", 0.4122, 0.7607, 0.0828], ["O", 0.1312, 0.3395, 0.8741], ["Ti", 0.9012, 0.1272, 0.6405], ["O", 0.5303, 0.3793, 0.9966], ["Er", 0.3298, 0.3405, 0.9762], ["O", 0.0278, 0.8236, 0.0962], ["Ti", 0.333, 0.223, 0.6608], ["Er", 0.8154, 0.7263, 0.0726], ["O", 0.7193, 0.7506, 0.4231], ["Er", 0.4236, 0.5148, 0.5503], ["Er", 0.5805, 0.2199, 0.1316], ["Er", 0.4707, 0.0614, 0.8481], ["O", 0.607, 0.4177, 0.2185], ["O", 0.9175, 0.4563, 0.7275], ["O", 0.2111, 0.1947, 0.0557], ["O", 0.0672, 0.7637, 0.5925], ["Er", 0.9011, 0.4347, 0.1309], ["O", 0.7772, 0.2297, 0.5911], ["O", 0.6144, 0.0261, 0.1699], ["Ti", 0.5719, 0.523, 0.0564], ["O", 0.0125, 0.0254, 0.9919], ["O", 0.2227, 0.6744, 0.1074], ["O", 0.174, 0.4442, 0.1157], ["O", 0.7353, 0.5455, 0.0722], ["Er", 0.8386, 0.1145, 0.9302], ["O", 0.6401, 0.0985, 0.9467], ["O", 0.0014, 0.005, 0.5731], ["O", 0.294, 0.5279, 0.912], ["O", 0.8132, 0.0231, 0.7382], ["O", 0.2032, 0.1143, 0.2562], ["O", 0.1951, 0.1246, 0.6666], ["O", 0.1229, 0.7059, 0.8828], ["Ti", 0.7042, 0.6615, 0.5531], ["O", 0.7824, 0.9088, 0.9704], ["O", 0.8347, 0.3886, 0.3344], ["O", 0.3506, 0.3455, 0.1903], ["O", 0.3384, 0.2055, 0.8295], ["O", 0.2506, 0.946, 0.4945]]}, "structure_after_r2scan": {"lattice_angstrom": [[11.145, -0.144, -0.15], [-0.144, 11.138, 0.087], [-0.15, 0.087, 10.84]], "sites_fractional": [["O", 0.8389, 0.1022, 0.136], ["Er", 0.1399, 0.1129, 0.4457], ["Er", 0.6176, 0.1444, 0.5041], ["O", 0.064, 0.5176, 0.5197], ["O", 0.1997, 0.614, 0.3288], ["O", 0.8364, 0.7142, 0.8863], ["O", 0.4889, 0.8846, 0.9404], ["Er", 0.1365, 0.1492, 0.8642], ["O", 0.9969, 0.5196, 0.9418], ["O", 0.0014, 0.275, 0.2036], ["Ti", 0.1601, 0.2758, 0.1949], ["O", 0.6744, 0.2203, 0.3226], ["O", 0.9821, 0.2216, 0.493], ["O", 0.5676, 0.6415, 0.629], ["O", 0.9916, 0.0239, 0.3184], ["Er", 0.6429, 0.9013, 0.3168], ["O", 0.3777, 0.4711, 0.3711], ["O", 0.0523, 0.7662, 0.3819], ["Ti", 0.0818, 0.8809, 0.9426], ["O", 0.8374, 0.7426, 0.6415], ["O", 0.9585, 0.6263, 0.1802], ["Er", 0.4873, 0.7491, 0.7726], ["O", 0.9581, 0.2029, 0.7724], ["O", 0.4422, 0.171, 0.2665], ["Ti", 0.6287, 0.9433, 0.0301], ["O", 0.7654, 0.02, 0.433], ["O", 0.4798, 0.1211, 0.6583], ["O", 0.5168, 0.9649, 0.4554], ["Ti", 0.3764, 0.2959, 0.3566], ["Ti", 0.6685, 0.385, 0.3586], ["Er", 0.1568, 0.9102, 0.6749], ["Ti", 0.9711, 0.3753, 0.8494], ["O", 0.3445, 0.1604, 0.4832], ["O", 0.5322, 0.33, 0.4636], ["O", 0.8694, 0.3133, 0.9696], ["O", 0.3774, 0.905, 0.6984], ["O", 0.6159, 0.7963, 0.1352], ["Er", 0.9781, 0.6529, 0.7692], ["O", 0.2067, 0.301, 0.3645], ["O", 0.9914, 0.8738, 0.801], ["O", 0.73, 0.5051, 0.4959], ["Ti", 0.3329, 0.0778, 0.1609], ["Er", 0.9029, 0.8731, 0.4454], ["O", 0.3072, 0.6379, 0.5713], ["Ti", 0.9427, 0.9798, 0.1641], ["Ti", 0.3892, 0.9915, 0.547], ["Er", 0.8646, 0.1812, 0.3243], ["O", 0.4248, 0.1416, 0.0313], ["Ti", 0.156, 0.6465, 0.502], ["Ti", 0.16, 0.5738, 0.9917], ["O", 0.8365, 0.8665, 0.2338], ["Er", 0.9114, 0.4027, 0.5257], ["O", 0.6449, 0.8483, 0.7544], ["O", 0.4444, 0.5835, 0.1641], ["Ti", 0.2992, 0.5228, 0.2256], ["Ti", 0.7988, 0.8524, 0.7928], ["O", 0.3575, 0.9215, 0.1674], ["O", 0.2107, 0.9605, 0.878], ["O", 0.3382, 0.3767, 0.6454], ["O", 0.5225, 0.6408, 0.9423], ["Ti", 0.0889, 0.7114, 0.2323], ["Er", 0.4166, 0.7583, 0.0802], ["O", 0.1291, 0.3436, 0.8676], ["Ti", 0.898, 0.1243, 0.6305], ["O", 0.5277, 0.378, 0.9911], ["Er", 0.3314, 0.3387, 0.9672], ["O", 0.0468, 0.8427, 0.1149], ["Ti", 0.3329, 0.2208, 0.6534], ["Er", 0.8039, 0.726, 0.0829], ["O", 0.7193, 0.7544, 0.426], ["Er", 0.4377, 0.5076, 0.5527], ["Er", 0.5812, 0.2174, 0.1263], ["Er", 0.4536, 0.0553, 0.8492], ["O", 0.5956, 0.4132, 0.2186], ["O", 0.9157, 0.4647, 0.7168], ["O", 0.2082, 0.199, 0.0486], ["O", 0.092, 0.7377, 0.6268], ["Er", 0.9155, 0.4392, 0.128], ["O", 0.7765, 0.2302, 0.5807], ["O", 0.6117, 0.0263, 0.1689], ["Ti", 0.5705, 0.5213, 0.0567], ["O", 0.007, 0.0332, 0.9869], ["O", 0.2308, 0.6742, 0.1192], ["O", 0.1455, 0.4552, 0.1322], ["O", 0.7351, 0.5429, 0.0787], ["Er", 0.8336, 0.1195, 0.9259], ["O", 0.6341, 0.0968, 0.9386], ["O", 0.9988, 0.9968, 0.5724], ["O", 0.292, 0.5275, 0.9295], ["O", 0.8127, 0.022, 0.7386], ["O", 0.2004, 0.1091, 0.2517], ["O", 0.1891, 0.1269, 0.6587], ["O", 0.1251, 0.7172, 0.9032], ["Ti", 0.7146, 0.6572, 0.5569], ["O", 0.7823, 0.9123, 0.9744], ["O", 0.837, 0.387, 0.325], ["O", 0.3351, 0.3564, 0.1816], ["O", 0.3321, 0.2037, 0.8254], ["O", 0.2416, 0.9432, 0.4939]]}, "run_times": ["r²SCAN and HSE06 on the channel's crystal in our DFT code (4 atoms): 11 s on 16 vCPUs (Intel Xeon).", "melt, quench and vibrations of the glass with PET-MAD, 6 runs (99 atoms): 1,523 to 1,860 s each on 4 vCPUs (AMD EPYC).", "r²SCAN relaxation of the glass in our DFT code, 6 runs (99 atoms): 269 to 565 s each on 16 vCPUs (Intel Xeon).", "levels of the glass in our DFT code, once with HSE06 and twice with dielectric-dependent PBE0, 6 runs (99 atoms): 310 to 851 s each on 16 vCPUs (Intel Xeon).", "melt and quench of the insulator on the channel with PET-MAD, 10 runs (287 atoms): 720 to 1,606 s each on 16 vCPUs (AMD EPYC, Intel Xeon).", "r²SCAN relaxation of the stack in our DFT code, 10 runs (377 atoms): 509 to 1,516 s each on 16 vCPUs (AMD EPYC, Intel Xeon)."]}